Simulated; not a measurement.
{"property": "binding of a point defect to a dislocation", "host": "GaAs", "host_structure": "zinc-blende", "dislocation": "perfect 60° dislocation", "burgers_vector": "1/2⟨110⟩, 4.01 Å long", "line": "⟨110⟩", "glide_plane": "{111}", "core": "As core", "form": "glide set, with a 5/7 ring and a single period (rings as seen along the line)", "defect": "P in place of Ga", "series": ["Substitutes for Ga, and its vacancy, at the perfect 60° dislocation (As core) in GaAs, by defect", "P in place of Ga at the dislocations of GaAs, by dislocation"], "definition": "The defect's energy in the perfect crystal less that at its best place found at the core, each over the same cell without it, so that a positive value means attraction. The defect is defined by the atoms added and removed, and may take any shape. The main value has the Fermi level at the middle of each method's own gap, and on each side the charge that HSE06 makes stable there, among those found. The cores' own bands keep their filling. The guest has left its site and is bonded to Ga, as when it changes places with a neighbour, both at the core and in the perfect crystal. No start had the guest and that neighbour far apart, which may be lower still.", "cell": "A periodic cell of 576 atoms, 16.0 Å long along the line, has two straight dislocations of opposite sign. Each lies 20 Å from the nearest other, and the cell was strained to cancel its mean stress, except along the line. They were begun undissociated, and the cell is too small for widely split partials. The two cores are chemically unlike, and can carry opposite charges, which shifts each one's electrostatic potential. One dislocation takes the defect.", "method": "Plane-wave PAW DFT in our DFT code, at 0 K, with no vibrations or spin–orbit coupling. Every run has a cutoff of 330 eV (the middle of its fade, and below the program's default for many elements), with our DFT code's larger frozen core for As, and Gaussian smearing of 0.01 eV. r²SCAN relaxed the structures, at its own lattice. The values in HSE06 and a dielectric-dependent r²SCAN hybrid (8.6% exact exchange, which is 1/ε∞ in r²SCAN) are single points on those. Each supercell's energy follows our DFT code's search for lower electronic states, magnetic ones included. The reference is a perfect supercell of 576 atoms with the same length along the line. Forces are under 0.02 eV/Å, at the k-point (¼, ¼, ¼). Charged cells have Kumagai and Oba's correction, with r²SCAN's static permittivity (a mean of 13.7), and the two cells are aligned by the potential at the atoms farthest from the cores. A charge counts only where our own test finds its carriers bound to the defect, and not spread through the cell or along a core. A carrier that only a hybrid's own relaxation would trap is missed.", "search": "At the core the learned potential PET-MAD made 55 relaxations, from unlike sites and from random leaps. At each charge of the main search another learned potential relaxed 35 starts. DFT relaxed 44 structures: the lowest of those and some sites picked for their strain or bonding, and at other charges its own lowest and some with a bond opened, and some in which the guest had changed places with a neighbour, on selected bonds only. The perfect crystal was searched likewise, with 18 in DFT, some from such a change of places.", "known_errors": "This kind of calculation missed its small check against measurements. In Si, r²SCAN binds neutral O 44% and neutral B 90% more strongly than measured, and neutral Au 53% more weakly, though measurements average over sites. A weaker check of sites, mostly against images of nitride alloys, passed with 9 of 10: in eight cases in GaN, AlN and diamond (four from one experiment) r²SCAN puts the solute on the observed side of the core, as its size alone would, and in GaN it picks the dislocation that gathers more Al, but not the one that gathers more Mg. Binding energies in other hosts, and the charge levels, are unchecked. In 15 repeats, a cell with 1.8 times the atoms changed r²SCAN's binding by 0.025 eV (3%) on average, and by up to 0.08 eV (20%) for a charged dopant in GaAs. In 5, a longer line changed it by 0.016 eV (1%) on average. In 29 random cases, two searches from different seeds, one twice as wide and neither with exchanges of atoms, gave main values within 0.05 eV in 25. For a vacancy and an interstitial in SiC they differed by 0.6 and 0.7 eV (19 and 66%). In 6 cases the energy at some charge differed by over 0.1 eV, so the other charges and the levels are less sure. On 67 bindings in 14 semiconductors, r²SCAN in VASP differed by 0.024 eV (2%) on average, and at most by 0.18 eV (43%), for Cu in InP. That leaves out five in which VASP ended in another spin state, and those in which it gave no value. In 58 tests of r²SCAN, PBEsol and RPBE on small cells, these settings gave forces within 0.5% of those at 600 eV with the default cores.", "doubts": ["A charged defect's binding here includes the electrostatic potential of a charged line, which depends on the distance to the other core, and in a real crystal on its screening.", "Some of these results are doubtful; see the notes after them."], "charge": {"at_the_core": 2, "in_the_perfect_crystal": 1}, "binding_energy_eV": {"r²SCAN": 1.17, "HSE06": 1.32, "dielectric-dependent r²SCAN hybrid": 1.22}, "agreement": "All find attraction. They span 0.15 eV, or 12% of their mean size.", "by_charge": {"+2": {"r²SCAN at the core": "3 Ga + 1 As at 2.34–2.40 Å, 0.0 μB", "r²SCAN in the perfect crystal": "1 As + 3 Ga at 2.40–2.45 Å, 0.0 μB", "binding_eV": {"r²SCAN": 1.49, "HSE06": 1.56}}, "+1": {"r²SCAN at the core": "3 Ga + 1 As at 2.34–2.65 Å, 1.0 μB", "r²SCAN in the perfect crystal": "3 Ga + 1 As at 2.40–2.50 Å, 1.0 μB", "binding_eV": {"r²SCAN": 0.77}}, "0": {"r²SCAN at the core": "3 Ga + 1 As at 2.32–2.69 Å, 0.0 μB", "r²SCAN in the perfect crystal": "3 Ga + 1 As at 2.36–2.58 Å, 0.0 μB", "binding_eV": {"r²SCAN": 1.08, "HSE06": 1.13}}, "−1": {"r²SCAN at the core": "leaves electrons in a band", "r²SCAN in the perfect crystal": "3 As at 2.41–2.43 Å, 1.0 μB, and metastable, as freeing carriers to a band gains 0.85 eV"}, "−2": {"r²SCAN at the core": "leaves electrons in a band", "r²SCAN in the perfect crystal": "leaves electrons in a band"}}, "charge_levels": {"about": "Transitions between the charges that count, in eV above the perfect crystal's valence edge, so with no shallow, hydrogen-like ones. HSE06 has only the charges that r²SCAN makes stable, or nearly so, in or near its gap, at the core or in the crystal. The core's are given only within the window in which the clean core stays neutral, as judged by the clean array's bands and by opening or forming a bond to trap two carriers, with like trials of one. Here it's narrowed by a deeper trap, which separate runs found by relaxing a guest's charged form without the guest.", "r²SCAN": {"crystal's_gap": 0.96, "in_the_perfect_crystal": {"+2/+1": 0.16, "+1/0": 0.54}, "window": [0.16, 0.72], "at_the_core": {"+2/0": 0.55}, "binding_eV_with_the_Fermi_level_at_the_window's_ends": [1.49, 1.08]}, "HSE06": {"crystal's_gap": 1.36, "in_the_perfect_crystal": {"+2/+1": 0.44, "+1/0": 0.78}, "window": [0.39, 1.08], "at_the_core": {"+2/0": 0.83}, "binding_eV_with_the_Fermi_level_at_the_window's_ends": [1.56, 1.13]}}, "by_place": {"about": "r²SCAN's binding at each unlike place that it relaxed, with the charge 0 there and in the perfect crystal. In the crystal the guest has changed places with a neighbour, so a place where it has kept its site is omitted, unless that is the best. Where the guest has left its site, x and y are its own, and the volume is that site's.", "columns": ["x from the core's middle (Å)", "y", "the clean site's volume (% over the crystal's)", "nearest atoms", "binding (eV)"], "rows": [[4.0, -0.5, 0.4, "3 Ga + 1 As at 2.32–2.69 Å", 1.08], [3.8, -0.2, 0.4, "3 Ga + 1 As at 2.36–2.58 Å", 0.92], [-1.5, -0.4, -1.8, "2 Ga + 2 As at 2.37–2.42 Å", 0.91], [0.8, 6.4, 10.9, "3 Ga + 1 As at 2.41–2.54 Å", 0.76], [2.2, -3.6, -6.3, "3 Ga + 1 As at 2.32–2.48 Å", 0.45], [-1.0, -3.6, -6.3, "3 Ga + 1 As at 2.34–2.41 Å", 0.42], [0.4, -0.1, -6.3, "2 As + 1 Ga at 2.29–2.47 Å", 0.22]]}, "structures_in_r²SCAN": {"about": "Of the main states. Atoms are given in Å from the guest, with z along the line, and at the core y normal to {111}. The crystal's nearest neighbours are 2.45 Å apart. A Löwdin charge depends on its basis, and suits only a comparison of the two places.", "clean_core": {"period_ang": 4.01, "in_8.02_ang_of_line": {"rings_of_3_4_5_or_7_atoms": {"5": 2, "7": 6}, "atoms_without_their_four_usual_neighbours": {"As bonded to 1 As and 2 Ga": 2, "As bonded to 1 As and 3 Ga": 2}}, "shortest_and_longest_bonds_ang": {"Ga–As": [2.38, 2.63], "As–As": [2.46, 2.46]}, "least_and_greatest_bond_angle_deg": [83, 137]}, "at_the_core": {"ang_from_the_core's_middle": 4.3, "side": "the extra half-plane's (compressed)", "clean_site's_Voronoi_volume_percent_over_the_crystal's": -6.3, "clean_site's_neighbours": {"As": 4}, "electron's_potential_energy_at_the_clean_site_over_the_far_atoms'_eV": 0.38, "nearest_atoms": "3 Ga + 1 As at 2.34–2.40 Å", "ang_off_its_site": 2.46, "host_atoms_that_moved_over_0.3_bonds": 2, "Lowdin_charge_e": -0.03, "moment_added_to_the_cell_muB": 0.0, "charge_correction_eV": 0.2, "shape": "The guest has left its site and is bonded to Ga, as when it changes places with a neighbour. The clean site is the one that it has left.", "atoms": ["P 0.00 0.00 0.00", "Ga 0.12 -2.33 0.04", "Ga 2.08 1.02 -0.30", "As -1.00 1.05 -1.90", "Ga -1.07 0.89 1.95", "As -3.21 0.05 -1.68", "As 3.30 0.24 1.71", "As -2.15 -3.14 0.22", "As 1.57 3.44 -0.83", "As 1.28 -3.11 -1.97", "As 1.26 -3.09 2.03", "As 0.02 0.04 -3.97", "As 0.00 0.11 3.98", "As -3.27 0.00 2.36", "As 3.32 0.24 -2.27", "As -1.57 3.26 2.00", "Ga -4.27 0.93 0.41", "Ga -3.24 -2.38 -1.77"]}, "in_the_perfect_crystal": {"nearest_atoms": "3 Ga + 1 As at 2.40–2.50 Å", "ang_off_its_site": 2.56, "host_atoms_that_moved_over_0.3_bonds": 1, "Lowdin_charge_e": -0.03, "moment_added_to_the_cell_muB": 1.0, "guest's_Hirshfeld_moment_muB": 0.17, "charge_correction_eV": 0.05, "shape": "The guest has left its site and is bonded to Ga, as when it changes places with a neighbour.", "atoms": ["P 0.00 0.00 0.00", "Ga -1.14 0.71 -1.98", "Ga 2.29 0.71 0.00", "Ga -1.14 0.71 1.98", "As 0.00 -2.50 0.00", "As -1.15 3.17 -2.00", "As -1.15 3.17 2.00", "As 2.31 3.17 0.00", "As -3.46 -0.10 -2.00", "As -3.46 -0.10 2.00", "As 3.46 -0.10 -2.00", "As 0.00 -0.10 -4.00", "As 3.46 -0.10 2.00", "As 0.00 -0.10 4.00", "As -2.38 -3.41 0.00", "As 1.19 -3.41 -2.07", "As 1.20 -3.41 2.07"]}}, "notes_on_the_results": {"doubts": ["Atoms over two bonds from the defect moved by up to 1.8 Å, so the core has shifted or been rebuilt, and the value holds for one defect in each 16 Å of line."]}, "run_times": ["r²SCAN relaxation of the host alone in the dipole's cell, with a search for lower electronic states, in our DFT code (576 atoms): 45 s on one H200.", "a search of a defect's sites and shapes, with the learned potential PET-MAD, 2 runs (576 atoms): 161 to 173 s each on 16 vCPUs (AMD EPYC, Intel Xeon).", "r²SCAN relaxation of the defect in the dipole's cell, with a search for lower electronic states, in our DFT code, 44 runs (576 atoms): 49 to 340 s each on one H100.", "relaxations with a learned potential, and not DFT, 10 runs (576 atoms): 2 to 8 s each on one shared H100.", "r²SCAN relaxation of the host after the guest has left, in the dipole's cell, with a search for lower electronic states, in our DFT code, 4 runs (576 atoms): 51 to 55 s each on one H100.", "HSE06 single point of the defect in the dipole's cell, with a search for lower electronic states, in our DFT code, 2 runs (576 atoms): 100 s each on one H100.", "HSE06 single point of the host alone in the dipole's cell, with a search for lower electronic states, in our DFT code (576 atoms): 92 s on one H200.", "r²SCAN relaxation of carriers that the clean core traps, in the dipole's cell, with a search for lower electronic states, in our DFT code (576 atoms): 54 s on one H200.", "r²SCAN relaxation of carriers that the clean core traps, in the dipole's cell, with a search for lower electronic states, in our DFT code, 7 runs (576 atoms): 51 to 119 s each on one H100.", "dielectric-dependent r²SCAN hybrid single point of the defect in the dipole's cell, with a search for lower electronic states, in our DFT code (576 atoms): 129 s on one H100.", "dielectric-dependent r²SCAN hybrid single point of the host alone in the dipole's cell, with a search for lower electronic states, in our DFT code (576 atoms): 111 s on one H200.", "r²SCAN relaxation of the host alone in the perfect supercell, with a search for lower electronic states, in our DFT code (576 atoms): 41 s on one H100.", "r²SCAN relaxation of the defect in the perfect supercell, with a search for lower electronic states, in our DFT code, 18 runs (576 atoms): 46 to 202 s each on one H100.", "HSE06 single point of the defect in the perfect supercell, with a search for lower electronic states, in our DFT code, 3 runs (576 atoms): 94 to 111 s each on one H100.", "HSE06 single point of the host alone in the perfect supercell, with a search for lower electronic states, in our DFT code (576 atoms): 87 s on one H200.", "dielectric-dependent r²SCAN hybrid single point of the defect in the perfect supercell, with a search for lower electronic states, in our DFT code (576 atoms): 132 s on one H100.", "dielectric-dependent r²SCAN hybrid single point of the host alone in the perfect supercell, with a search for lower electronic states, in our DFT code (576 atoms): 114 s on one H200."]}